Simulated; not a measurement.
{"formula": "Hf0.875Mo0.125O2", "space_group": "P2_1/c", "property": "random alloy", "of": {"alloy": "Hf1-xMoxO2", "x": 0.125}, "method": {"name": "r²SCAN on a special quasirandom cell of 48 atoms, at 0 K and without the entropy of mixing; the gap is HSE06's without spin–orbit coupling, from that cell's highest filled level to its lowest empty one", "program": "The DFT code, and icet 4.0 for the arrangement", "known_error": "In our one test on a magnet of a 4d or 5d metal HSE06's gap was about 2 eV wider than the measured one, and in 44 magnetic insulators of 3d metals it missed by 0.7 eV on average."}, "notes": ["The gap is that of one small arrangement, whose outermost levels may lie on a few atoms, so it can differ in a larger cell.", "In our tests two codes' mixing energies differed by up to 1.3 meV per atom, which here would be 0.04 eV in the interaction parameter.", "Without a U, r²SCAN's gap in a compound with moments on an open d shell can be several times too narrow, or missing.", "r²SCAN can choose the wrong magnetic order for an end member, or give one to a crystal that really has none.", "The cell holds only 2 Mo atoms, so it is a rough stand-in for a random alloy.", "The distances are means over each shared site's 7 nearest atoms.", "The formation energy is relative to hcp Hf, bcc Mo and O₂ molecules."], "values": {"band_gap_eV": 3.1, "mixing_energy_meV_per_atom": 7.6, "interaction_parameter_eV_per_shared_site": 0.208, "formation_energy_eV_per_atom": -3.561, "net_spin_moment_μB_per_atom": 0.0, "mean_sizes_of_spin_moments_in_atomic_spheres_μB": {"Mo": 1.06}, "density_g_per_cm3": 9.69, "volume_Å3_per_atom": 11.43, "volume_above_vegards_law_percent": 0.2, "mean_nearest_neighbour_distances_Å": {"Hf–O": 2.14, "Mo–O": 2.11}}, "structure": {"cell": {"a": 5.107, "b": 5.162, "c": 5.283, "beta": 99.93}, "sites": [[{"Hf": 0.875, "Mo": 0.125}, "4e", 0.2233, 0.0425, 0.2931], ["O", "4e", 0.0519, 0.7426, 0.5185], ["O", "4e", 0.4326, 0.1693, 0.653]], "relaxed_in": "r²SCAN", "starting_structure": "one between the relaxed HfO2 and MoO2, both begun in the structure of HfO2, which is a measured one from the Crystallography Open Database"}, "ground_state": {"method": "r²SCAN", "program": "dft", "energy_above_hull_meV_per_atom": 29}, "notes_on_the_results": {"notes": ["Among measured and predicted phases the hull is of HfO2 (P2_1/c) and another form of MoO2 (P2_1/c), and lies 21 meV per atom below the end members in this structure, from which the mixing energy is taken.", "The cell's spins were started in the antiferromagnetic order that was found for MoO2. No other start was tried, so a lower state may exist, and a real alloy's spins may be disordered. The mixing energy is taken from each end member's own lowest state, which for HfO2 has no moments.", "The structure is the supercell's average, in HfO2's symmetry, and the atoms lie up to 0.09 Å from its sites. A learned potential took the relaxation's first steps, and DFT finished it."]}, "run_times": {"this_property": ["r²SCAN single point, 3 runs (12 atoms): from 9 s (48 k-points) to 20 s (280 k-points) on 4 vCPUs (Intel Xeon), summing to 43 s.", "r²SCAN relaxation (12 atoms, 72 k-points, 6 steps): 15 s on 4 vCPUs (Intel Xeon).", "r²SCAN single point with band energies (12 atoms, 72 k-points, bands at 147 k-points): 8 s on 16 vCPUs (Intel Xeon).", "r²SCAN single point with band energies, 3 runs (12 atoms, 72 k-points): from 9 s (bands at 10 k-points) to 12 s (bands at 11 k-points) on 4 vCPUs (Intel Xeon), summing to 32 s.", "r²SCAN+SOC single point with band energies (12 atoms, 48 k-points, bands at 15 k-points): 9 s on 16 vCPUs (Intel Xeon).", "The learned potential PET-MAD, first guess at the structure, which DFT may not use (12 atoms): 16 s on 4 vCPUs (Intel Xeon).", "r²SCAN single point, 19 runs (12 atoms): from 8 s (90 k-points, light settings) to 41 s (126 k-points, spin-polarised, light settings) on 4 vCPUs (Intel Xeon), summing to 6.4 min.", "r²SCAN single point, 19 runs: from 7 s (12 atoms, 126 k-points, spin-polarised, light settings) to 4.0 min (48 atoms, 80 k-points, spin-polarised) on 16 vCPUs (Intel Xeon), summing to 7.4 min.", "r²SCAN relaxation, 8 runs: from 9 s (12 atoms, 80 k-points, spin-polarised, 2 steps) to 3.1 min (48 atoms, 36 k-points, spin-polarised, 6 steps) on 16 vCPUs (Intel Xeon), summing to 5.1 min.", "r²SCAN single point with band energies, 6 runs (spin-polarised): from 14 s (12 atoms, 300 k-points, bands at 15 k-points) to 11 min (48 atoms, 80 k-points, bands at 97 k-points) on 16 vCPUs (Intel Xeon), summing to 18 min.", "The learned potential PET-OMat, relaxations of the shaken end members, with the choice of their supercell (48 atoms): 33 s on 4 vCPUs (Intel Xeon).", "icet and the learned potential PET-OMat, search for a special quasirandom structure, and its relaxation to start DFT from (48 atoms): 33 s on 4 vCPUs (Intel Xeon).", "HSE06 single point with band energies (48 atoms, 12 k-points, bands at 2 k-points, spin-polarised): 3.3 min on 32 vCPUs (Intel Xeon).", "Together these used 11 vCPU-hours.", "Of these, the runs added for a random alloy's supercell (methods run: r²SCAN, a learned potential, HSE06) used 11 vCPU-hours.", "A calculation may also rest on runs that weren't added for it.", "Its runs, timed or not, include those on its pure end members."]}}